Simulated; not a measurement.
{"formula": "MoSeS", "space_group": "P-3m1", "property": "Seebeck coefficient against doping and temperature", "of": {"carriers": "holes"}, "method": {"name": "Boltzmann equation at a constant relaxation time, on r²SCAN's bands with spin–orbit coupling and without rVV10", "program": "The DFT code and BoltzTraP2 26.3.1", "known_error": "In our tests on 18 doped crystals with gaps under 1 eV in r²SCAN, it missed 76 measured coefficients by 24 μV/K in the median, and nine in ten by under 100. Our checks add no k-points between the lines that a note describes, so a value can occasionally be off by several times what they show, above all where many bands cross near an edge, as in a supercell."}, "notes": ["Each mass is that of one parabolic band with as many holes and the same conductivity or Seebeck coefficient. Those are of the holes alone, and count the undoped crystal's own among them.", "While one sign of carrier conducts, the coefficient depends on how the relaxation time changes with energy, and not on its length. The second set of values has scattering in proportion to the density of states, which in doped crystals missed measurements by more, nearly always falling short, and sometimes had the wrong sign.", "The highest power factor is sought among the dopings of 10¹⁷ to 10²¹ per cm³ that give the coefficient the carriers' own sign, and leave the Fermi level within 0.5 eV of the gap.", "Doping only moves the Fermi level in the static crystal's bands, which is crude at 10²¹ per cm³. Phonon drag and polarons are left out, and whether the crystal can be so doped or so heated isn't calculated."], "caution": "Some of these results are doubtful; see the notes after them.", "values": {"net_doping_per_cm3": [1e+18, 1e+19, 1e+20, 1e+21], "seebeck_coefficient_microvolt_per_K": {"300 K": [496, 300, 124, 17], "600 K": [573, 379, 187, 39], "900 K": [96, 397, 226, 68]}, "seebeck_coefficient_with_scattering_by_density_of_states_microvolt_per_K": {"300 K": [448, 255, 102, 15], "600 K": [550, 354, 173, 22], "900 K": [429, 399, 213, 29]}, "seebeck_coefficient_by_axis_microvolt_per_K": {"a": {"300 K": [503, 307, 130, 17], "600 K": [580, 386, 192, 38], "900 K": [173, 406, 229, 64]}, "c": {"300 K": [443, 244, 43, 3], "600 K": [470, 289, 82, 363], "900 K": [-471, 199, 119, 339]}}, "conductivity_over_relaxation_time_1e18_per_ohm_m_s": {"300 K": [0.028, 0.28, 2.6, 24], "600 K": [0.026, 0.26, 2.5, 23], "900 K": [0.071, 0.26, 2.5, 23]}, "conductivity_over_relaxation_time_by_axis_1e18_per_ohm_m_s": {"a": {"300 K": [0.037, 0.37, 3.7, 35], "600 K": [0.037, 0.37, 3.6, 35], "900 K": [0.094, 0.37, 3.6, 34]}, "c": {"300 K": [0.0099, 0.095, 0.56, 0.028], "600 K": [0.0053, 0.05, 0.34, 0.25], "900 K": [0.026, 0.035, 0.23, 0.89]}}, "undoped_seebeck_coefficient_microvolt_per_K": {"600 K": -205, "900 K": -129}, "undoped_seebeck_coefficient_with_scattering_by_density_of_states_microvolt_per_K": {"600 K": 380, "900 K": 346}, "undoped_seebeck_coefficient_by_axis_microvolt_per_K": {"a": {"600 K": -77, "900 K": -44}, "c": {"600 K": -715, "900 K": -571}}, "undoped_conductivity_over_relaxation_time_1e18_per_ohm_m_s": {"600 K": 0.0026, "900 K": 0.068}, "undoped_conductivity_over_relaxation_time_by_axis_1e18_per_ohm_m_s": {"a": {"600 K": 0.0031, "900 K": 0.086}, "c": {"600 K": 0.0015, "900 K": 0.033}}, "undoped_carriers_of_each_sign_per_cm3": {"600 K": 4.1e+16, "900 K": 1.2e+18}, "fermi_level_below_the_valence_band_top_eV": {"300 K": [-0.08, -0.02, 0.06, 0.42], "600 K": [-0.22, -0.1, 0.04, 0.42], "900 K": [-0.33, -0.2, 0.0, 0.41]}, "conductivity_mass_in_electron_masses": {"300 K": [1.0, 1.0, 1.1, 1.2], "600 K": [1.1, 1.1, 1.1, 1.2], "900 K": [1.1, 1.1, 1.1, 1.2]}, "seebeck_mass_in_electron_masses": {"300 K": [1.0, 1.0, 1.0, 0.58], "600 K": [0.96, 0.95, 0.93, 0.65], "900 K": [0.88, 0.88, 0.86, 0.77]}, "highest_power_factor_over_relaxation_time_1e10_W_per_m_K2_s": {"300 K": 4.1, "600 K": 9.1, "900 K": 14}, "doping_at_that_power_factor_per_cm3": {"300 K": 7e+19, "600 K": 1e+20, "900 K": 2e+20}, "seebeck_coefficient_at_that_power_factor_microvolt_per_K": {"300 K": 148, "600 K": 160, "900 K": 163}, "gap_of_these_bands_eV": 0.84}, "structure": {"cell": {"a": 3.238, "c": 12.775}, "sites": [["Mo", "2d", "1/3", "2/3", 0.2401], ["Se", "2d", "1/3", "2/3", 0.6276], ["S", "2d", "1/3", "2/3", 0.8791]], "relaxed_in": "r²SCAN+rVV10", "starting_structure": "a calculated one from the Open Quantum Materials Database"}, "ground_state": {"method": "r²SCAN+rVV10", "program": "dft", "energy_above_hull_meV_per_atom": 10, "magnetic_order": "none"}, "notes_on_the_results": {"notes": ["The undoped crystal's own electrons and holes change the coefficient by 10 μV/K or more up to 10¹⁹ per cm³ at 900 K, and the second set's often at heavier doping and lower temperature too. Those values hang on the gap, and on giving electrons and holes the same relaxation time. r²SCAN usually makes a gap too narrow. HSE06 gives these bands a gap of 1.26 eV.", "The bands have a gap of 0.84 eV, against a gap of 0.85 eV without spin–orbit coupling.", "The sums count the calculated bands' states within 1.2 eV of the band edges, with BoltzTraP2's limit on the Fermi function's argument (fd._FD_XMAX) set to 60. For the second set, our script finds the mean squared velocity at each energy in bins of 0.005 meV, on up to eight randomly shifted k-meshes.", "BoltzTraP2 interpolated the bands from 454 k-points that symmetry leaves distinct, and misses further points near the edges by about 1 meV. The crystal's lattice planes lie up to 12.8 Å apart, so each k-point near a band edge was put on a line of 12 across the zone, at right angles to those planes. As a check, the sums were repeated with lines of half as many, and with a Fourier series that is smoother from one line to the next, each time with other random shifts. That changes the given tables of Seebeck coefficients and conductivities by 3% or less, with a coefficient's size taken as at least 86 μV/K and at most 500.", "The undoped values hang on the gap, and the coefficient above all on the assumption that electrons and holes have the same relaxation time. At 600 and 900 K the two sets disagree even in its sign, so the bands alone don't settle it. At 600 K they hold only for a perfect crystal, since a real one's defects can outnumber so few carriers. At 300 K so few carriers cross the gap that they aren't given.", "The values without an axis are for grains of all orientations side by side. It can conduct under 5% as well along c as it does at best, so the coefficient there is of little use, and a few carriers of the other sign can set it.", "The remaining notes are on the crystal's structure and ground state.", "At its size, the gap in r²SCAN+rVV10 is typically 20 to 40% too narrow, by our tests, and can be under half the real one."]}, "run_times": {"this_property": ["r²SCAN single point, 2 runs (6 atoms): 5 s (98 k-points) and 9 s (432 k-points) on 4 vCPUs.", "r²SCAN single point with band energies, 3 runs (6 atoms, 225 k-points): from 5 s (bands at 21 k-points) to 13 s (bands at 179 k-points) on 4 vCPUs (AMD EPYC), summing to 26 s.", "r²SCAN+SOC single point with band energies, 2 runs (6 atoms, 225 k-points): 9 s (bands at 50 k-points) and 16 s (bands at 146 k-points) on 16 vCPUs (AMD EPYC).", "r²SCAN+SOC single point with band energies, 2 runs (6 atoms, 225 k-points, bands at 152 k-points): 78 s to 1.7 min each on 4 vCPUs (Intel Xeon).", "BoltzTraP2, band interpolation and Boltzmann transport, 3 runs (6 atoms, 7 bands): from 16 s (232 irreducible k-points) to 21 s (454 irreducible k-points) on 4 vCPUs (AMD EPYC), summing to 57 s.", "Together these used 25 vCPU-minutes."]}}